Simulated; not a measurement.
{"formula": "PdO2", "space_group": "Cmce", "property": "band gap", "method": {"name": "HSE06, without phonons or spin–orbit coupling, but for the values that name the coupling", "program": "dft", "known_error": "We have no test on such crystals, and in our tests on nine compounds of Pd, Pt or Ir without moments, none an oxide, fluoride or chloride, HSE06 missed the measured gap by 0.3 eV on average, either way."}, "notes": ["If this gap lies between the filled and the empty d levels of Pd, excitations within that shell can absorb light far below it.", "HSE06's band edges were sought on its k-mesh, at points where the ground state's bands lie at or near their edges, and where its own levels pointed to a narrower gap. So a place that symmetry doesn't fix is usually taken from those bands, and is only rough.", "Coordinates of k are in the reciprocal axes of the conventional cell."], "caution": "The crystal's structure or ground state is in some doubt; see the notes after the results.", "structure": {"cell": {"a": 3.06, "b": 5.251, "c": 8.598}, "sites": [["Pd", "4a", 0, 0, 0], ["O", "8f", 0, 0.1655, 0.3871]], "relaxed_in": "r²SCAN+rVV10", "starting_structure": "a calculated one from the Alexandria database"}, "values": {"band_gap_eV": 2.56, "gap_type": "indirect", "valence_top_at": "near k = (0.14, 0, 0)", "conduction_bottom_at": "near k = (0.32, 0.31, 0)", "least_direct_gap_eV": 2.85, "least_direct_gap_at": "near k = (0, 0.52, 0)", "band_gap_with_spin_orbit_eV": 2.56}, "ground_state": {"method": "r²SCAN+rVV10", "program": "dft", "energy_above_hull_meV_per_atom": 40, "band_gap_eV": 1.24, "magnetic_order": "none"}, "notes_on_the_results": {"notes": ["Spin–orbit coupling doesn't change the gap in r²SCAN on this structure, and so is taken not to change HSE06's.", "The remaining notes are on the crystal's structure and ground state.", "The crystal's relaxation moved far from the starting structure.", "The crystal's relaxation began in space group C2/c with 6 atoms in the primitive cell, and ended within 0.03 Å of the higher symmetry of space group Cmce.", "The crystal lies 40 meV per atom above another structure of this formula, one built by analogy with a form of PtO₂, in space group Pnnm."]}, "run_times": {"this_property": ["HSE06 single point with band energies (6 atoms, 252 k-points, bands at 7 k-points): 7 s on 16 vCPUs (AMD EPYC).", "r²SCAN single point, 2 runs (6 atoms): 8 s (144 k-points) and 13 s (576 k-points) on 4 vCPUs (Intel Xeon).", "r²SCAN single point with band energies, 3 runs (6 atoms, 144 k-points): from 8 s (bands at 17 k-points) to 17 s (bands at 158 k-points) on 4 vCPUs (Intel Xeon), summing to 35 s.", "r²SCAN+SOC single point with band energies (6 atoms, 144 k-points, with a search for the band edges over many further k-points): 3 s on 16 vCPUs (AMD EPYC).", "Together these used 6.4 vCPU-minutes.", "Of these, the runs added for a study of the band edges with spin–orbit coupling (methods run: r²SCAN, r²SCAN+SOC) used 4.5 vCPU-minutes.", "A calculation may also rest on runs that weren't added for it."]}}